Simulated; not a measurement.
{"formula": "Mg2Pd2Zn3", "space_group": "C2/m", "property": "relaxed structure and formation energy", "method": {"name": "r²SCAN", "program": "dft", "known_error": "On alloys and other crystals with few anions or none in our tests, it missed measured formation enthalpies by 0.05 eV per atom and volumes by 1.5% on average. Its competing phases and elements may have used any of our builds. Put on one zero, their energies agreed within 0.13 meV per atom in nine of ten, but about one magnetic run in fifty ended in another state."}, "notes": ["A learned potential took the relaxation's first steps, and DFT finished it. No distortion of lower symmetry was looked for, except any that an order of spins or orbitals brings, so the crystal may be unstable against one.", "The hull is built from a list of measured and predicted phases of these elements, in the same method. Most of those were relaxed by a learned potential and then loosely by DFT, which in a few left the potential's cell as it was.", "In our tests the cohesive energies of 22 transition metals missed by 0.4 eV per atom on average, and a compound carries its elements' errors in proportion.", "The states at the Fermi level are averaged over about 0.1 eV.", "A label such as Zn1 counts that element's sites, in the structure's order.", "The formation energy is relative to hcp Mg, fcc Pd (ferromagnetic in r²SCAN, unlike the real metal; the moments lower that metal by about 10 meV per Pd atom) and hcp Zn.", "Our list of phases has no other structure of this formula, so none was compared."], "values": {"formation_energy_eV_per_atom": -0.437, "energy_above_hull_meV_per_atom": 60, "cohesive_energy_eV_per_atom": 2.73, "band_gap_eV": 0.0, "states_at_fermi_level_per_eV_per_atom": 0.35, "unenhanced_sommerfeld_coefficient_mJ_per_K2_per_mol_of_atoms": 0.82, "density_g_per_cm3": 6.7, "volume_Å3_per_atom": 16.21, "magnetic_order": "none", "dimensions_of_bonding": 3, "is_polar": false, "nearest_neighbours_Å": {"Pd–Zn": 2.55, "Mg–Pd": 2.68}, "neighbours": {"Mg": "4 Pd (1 at 2.68, 1 at 2.76 and 2 at 2.78 Å) and 8 Zn at 2.88 to 3.08 Å", "Pd": "5 Zn (1 at 2.55, 2 at 2.56 and 2 at 2.64 Å), 4 Mg (1 at 2.68, 1 at 2.76 and 2 at 2.78 Å) and 1 Pd at 3.01 Å", "Zn1": "4 Pd at 2.56 Å, 2 Zn at 2.64 Å and 6 Mg (2 at 3.06 and 4 at 3.08 Å)", "Zn2": "3 Pd (1 at 2.55 and 2 at 2.64 Å), 4 Zn (1 at 2.59, 1 at 2.64 and 2 at 3.02 Å) and 5 Mg (1 at 2.88, 2 at 2.96 and 2 at 3.08 Å) [distorted cuboctahedron]"}, "shortest_distances_of_other_pairs_Å": {"Mg–Mg": 3.53}, "lowest_mixture_of_other_formulas": [{"formula": "Mg2PdZn3", "space_group": "R-3m", "share_of_atoms": 0.643, "formation_energy_eV_per_atom": -0.409, "structure_is_from": "Alexandria"}, {"formula": "MgPd2Zn", "space_group": "P4/mmm", "share_of_atoms": 0.214, "formation_energy_eV_per_atom": -0.67, "structure_is_from": "OQMD"}, {"formula": "MgPd4Zn3", "space_group": "P4/mmm", "share_of_atoms": 0.143, "formation_energy_eV_per_atom": -0.634, "structure_is_from": "Alexandria"}], "energy_above_that_mixture_meV_per_atom": 60}, "structure": {"cell": {"a": 9.016, "b": 4.156, "c": 6.457, "beta": 110.26}, "sites": [["Mg", "4i", 0.359, 0, 0.2308], ["Pd", "4i", 0.3516, 0, 0.8001], ["Zn", "2a", 0, 0, 0], ["Zn", "4i", 0.1207, 0, 0.4349]], "relaxed_in": "r²SCAN", "before_relaxation": {"source": "a calculated one from the Alexandria database", "space_group": "C2/m", "cell": {"a": 9.055, "b": 4.16, "c": 6.63, "beta": 110.06}, "sites": [["Mg", "4i", 0.3627, 0, 0.2297], ["Pd", "4i", 0.3478, 0, 0.8037], ["Zn", "2a", 0, 0, 0], ["Zn", "4i", 0.1238, 0, 0.4351]]}}, "notes_on_the_results": {"notes": ["No lower state came from starting with parallel or opposed spins."]}, "run_times": {"relaxation_and_ground_state": ["The learned potential PET-MAD, first guess at the structure, which DFT may not use (7 atoms): 14 s on 4 vCPUs (AMD EPYC).", "r²SCAN single point, 8 runs (7 atoms): from 10 s (72 k-points, spin-polarised) to 20 s (288 k-points, spin-polarised, light settings) on 4 vCPUs, summing to 2.0 min.", "r²SCAN single point, 5 runs: from 8 s (7 atoms, 800 k-points) to 11 s (14 atoms, 192 k-points, spin-polarised, light settings) on 16 vCPUs (AMD EPYC), summing to 50 s.", "r²SCAN relaxation, 2 runs (7 atoms): 13 s (405 k-points, 8 steps) and 16 s (800 k-points, 6 steps) on 16 vCPUs (AMD EPYC).", "r²SCAN single point with band energies (7 atoms, 400 k-points, bands at 546 k-points): 12 s on 16 vCPUs (AMD EPYC).", "Together these used 33 vCPU-minutes."]}}